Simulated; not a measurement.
{"formula": "YPtSb", "space_group": "F-43m", "property": "relaxed structure and ground state", "method": {"name": "LDA", "program": "dft", "in_general": "The crystal is relaxed with density functional theory in a plane-wave PAW code, using LDA, the local density approximation, with spin. DFT starts from a learned potential's guess (PET-MAD or PET-OMat) where that lies near the starting structure, and from the starting structure too where the guess goes far. A few collinear magnetic orders are tried wherever a moment survives, and the relaxation keeps the starting symmetry unless such an order lowers it. All this is at 0 K, for perfectly ordered crystals, without zero-point energy, spin–orbit coupling, a Hubbard U or long-range dispersion forces.", "caveats": ["Its PAW files were made for PBE, and in tests two programs' LDA formation energies typically differed by 0.01 eV per atom, and by 0.02 in oxides."]}, "values": {"volume_Å3_per_atom": 22.68, "density_g_per_cm3": 9.9, "formation_energy_eV_per_atom": -1.263, "band_gap_eV": 0.42, "least_direct_gap_eV": 0.42, "magnetic_order": "none"}, "structure": {"cell": {"a": 6.48}, "sites": [["Y", "4a", 0, 0, 0], ["Pt", "4c", 0.25, 0.25, 0.25], ["Sb", "4b", 0.5, 0.5, 0.5]], "relaxed_in": "LDA", "starting_structure": "a measured one from the Crystallography Open Database", "before_relaxation": {"space_group": "F-43m", "cell": {"a": 6.516}, "sites": [["Y", "4a", 0, 0, 0], ["Pt", "4c", 0.25, 0.25, 0.25], ["Sb", "4b", 0.5, 0.5, 0.5]]}}, "measured": ["Measured at an unlisted temperature: a = 6.516 Å (Proc. Rare Earth Res. Conf., 11th 2, 642, 1974; COD 1537831). The relaxed volume is 1.6% smaller."], "notes_on_the_results": {"notes": ["Relaxed YPtSb: space group F-43m, 3 atoms in the primitive cell, 22.68 Å³ per atom, 9.90 g/cm³", "Neighbours: Y has 4 Pt at 2.81 Å and 6 Sb at 3.24 Å. Pt has 4 Y at 2.81 Å and 4 Sb at 2.81 Å. Sb has 4 Pt at 2.81 Å and 6 Y at 3.24 Å.", "Formation energy: −1.263 eV per atom, from hcp Y (space group P6_3/mmc), fcc Pt (space group Fm-3m) and rhombohedral Sb (space group R-3m).", "Magnetism: no moments survive from a start with parallel spins.", "Band gap (LDA): 0.42 eV, direct, at Γ."]}, "run_times": {"this_calculation": ["LDA single point, 2 runs (3 atoms): 4 s (5×5×5 k-mesh, spin-polarised) and 4 s (8×8×8 k-mesh) on 4 vCPUs (Intel Xeon).", "LDA relaxation (3 atoms, 7×7×7 k-mesh, 4 steps): 7 s on 4 vCPUs (Intel Xeon).", "LDA single point with band energies, 2 runs (3 atoms, 7×7×7 k-mesh): 5 s (bands at 72 k-points) and 6 s (bands at 2 k-points) on 4 vCPUs (Intel Xeon).", "Together these used 1.7 vCPU-minutes."]}}